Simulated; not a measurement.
{"formula": "Sr7Hf(BO3)6", "space_group": "R-3", "property": "point defect", "of": {"defect": "La on Sr's site", "site": ["Sr", "3a", 0, 0, 0]}, "method": {"name": "r²SCAN supercell at one k-point, searched from several starting structures in PBEsol, corrected for its size, and set against HSE06's band edges", "program": "VASP 6.6.1, with our DFT code for the band edges and the permittivity, and pydefect 0.10.1 for the correction"}, "notes": ["Charges from +1 to −1 were calculated, in a supercell of 64 atoms whose images lie 9.6 Å apart. There, at one mean-value k-point, away from Γ, VASP relaxed twelve defect structures with PBEsol, and then, with r²SCAN, the best at each charge that the defect held. A relaxation stops, often at its first step in the second functional, once it is predicted to gain under 4 meV more in the first or 8 meV in the second, and that gain is counted. One that runs out of steps may have up to 50 meV left. The size correction (after Kumagai and Oba) uses a static permittivity of 10.5 to 11.1 by axis. Of two sites it is on the one that is lowest at a charge of +1, by 0.04 eV in PBEsol. Its other charges were started only there, and on another site its levels may differ.", "Where La has a partly filled d or f shell, its levels are less sure, since r²SCAN misplaces such a shell.", "The remaining notes are on the crystal's structure and ground state.", "The gap in r²SCAN is typically 20 to 30% too narrow, by our tests."], "caution": "Some of these results are doubtful; see the notes after them.", "values": {"host_band_gap_eV": 6.12, "stable_charges": [1, 0], "further_charges_may_be_stable": true, "transition_levels": [{"charges": "+1/0", "above_valence_band_eV": null, "below_conduction_band_eV": null}], "formation_energy_with_fermi_level_at_valence_band_top_eV": {"+1": -3.55, "0": null}, "formation_energy_with_fermi_level_in_mid_gap_eV": -0.49, "growth_for_these_energies": {"favours_the_defect": "most", "chemical_potentials_from_elements_at_0_K_eV": {"La": -3.18, "Sr": -2.33}, "in_equilibrium_with": ["solid Sr₃(BO₃)₂ from the Materials Project", "solid HfB₂ from the Materials Project", "solid LaBO₃ from the Materials Project", "solid SrHfO₃ from the Materials Project"]}, "unpaired_electrons": {"+1": 0, "0": 1}}, "structure": {"cell": {"a": 12.497, "c": 9.413}, "sites": [["Sr", "3a", 0, 0, 0], ["Sr", "18f", 0.0406, 0.4628, 0.316], ["Hf", "3b", 0, 0, 0.5], ["B", "18f", 0.0553, 0.1988, 0.2429], ["O", "18f", 0.0067, 0.7428, 0.7992], ["O", "18f", 0.0399, 0.1561, 0.3844], ["O", "18f", 0.0475, 0.8669, 0.1581]], "relaxed_in": "r²SCAN", "starting_structure": "a calculated one from the Materials Cloud three-dimensional crystals database, as copied in the data set Massive Atomic Diversity"}, "ground_state": {"method": "r²SCAN", "program": "our DFT code", "energy_above_hull_meV_per_atom": 0, "magnetic_order": "none"}, "notes_on_the_results": {"notes": ["Aligned by the mean electrostatic potential, HSE06's valence-band top lies 0.83 eV below r²SCAN's, and its conduction-band bottom 0.30 eV above r²SCAN's, whose gap is 4.99 eV with the supercell's settings. These values leave out spin–orbit coupling, which hardly changes the ground state's gap. Unless it is said below, a deep level stays put while those edges move, so its depth changes by that edge's shift.", "The charges' crossing (+1/−1) lies 5.35 eV above the valence-band top.", "At a charge of +1, it has 6 O at 2.42 Å, where Sr had 6 O at 2.51 Å. At a charge of −1, it has 6 O at 2.33 to 2.63 Å and 1 B at 2.76 Å, where Sr had 6 O at 2.51 Å, and lies 0.4 Å off the site, and one O atom has moved 0.7 Å away from the defect's site. At a charge of 0 the defect has the localised electron. 100% of its orbital is on one La. The La's 6 bonds to O, of 2.42 Å, lengthen by between 0.16 and 0.21 Å.", "The following capture's numbers are only for information, and aren't settled, since the energy of one of its two charges isn't. At a charge of 0 the defect can capture a hole from the valence-band top, which frees 4.71 eV. The atoms then move, by 2.2 amu^½ Å in mass-weighted distance, and give 1.50 eV to phonons, so the emission peaks at 3.22 eV. Of that relaxation, 0.51 eV is the correction for the cell's size, mostly for the ions' polarisation beyond it. The motion and its forces are only those within the cell. By the forces that set off that motion, the phonons' mean energy is 64 meV, and so the Huang–Rhys factor is 23. That makes the band 0.73 eV wide at half its height in the cold, and 0.79 eV at 300 K. The two states' parabolas cross 1.7 eV up, which is the classical barrier to capture without light. Any error in HSE06's gap passes into these energies.", "At a charge of 0 the electron settles on La, whose empty 4f levels r²SCAN puts too low, so that charge's energy and levels aren't settled. Whether a charge more negative than 0 is stable isn't known, since that turns on an energy that this method can't give.", "These numbers aren't settled, and are only for information. With the Fermi level at the valence-band top, the formation energy came out at 1.16 eV at a charge of 0 and 7.14 eV at −1. A localised carrier's energy is from an orbital of the distorted cell without it, and moves with its band edge from r²SCAN to HSE06. Counted from the valence-band top, the runs put the level (+1/0) at 4.71 eV and the level (0/−1) at 5.98 eV.", "O₂ is taken as no richer than at 1000 K and 1 bar, and all else is at 0 K. With the Fermi level less than 3.55 eV above the valence-band top its energy is below zero, so it would form until it had pushed the Fermi level back.", "Only the nearest neighbours are listed, so longer bonds may be left out. HSE06 often makes so wide a gap too narrow, by a few tenths of an eV or, in the widest, by over 2 eV, so levels may lie further from one edge or both than is given, and one just inside the true gap may be missed. The edges' error also passes into the formation energies of charged states, and of those with a shallow or localised carrier."], "on_the_method": {"known_error": "Twenty donors' levels were 0.15 eV from measured ones on average, but the seven deeper than 0.1 eV were 0.4 off and the worst 1.4; formation energies were 0.5 eV off for Schottky and Frenkel pairs, nearly all in halides, and a like calculation of neutral oxygen vacancies was 0.8 eV off."}}, "run_times": {"this_property": ["Our DFT code, HSE06 single point with band energies (32 atoms, 3×3×3 k-mesh, bands at 1 k-point): 1.9 min on 16 vCPUs (AMD EPYC).", "Our DFT code, r²SCAN single point with band energies (32 atoms, 54 k-points, bands at 4 k-points): 10 s on 16 vCPUs (AMD EPYC).", "Our DFT code, r²SCAN DFPT Γ-point phonons, permittivity and Born charges with their ground state (32 atoms, 3×3×3 k-mesh, further k-points of its own for the field's response): 76 s on 16 vCPUs (AMD EPYC).", "pydefect, finite-size charge corrections, 17 runs: 2 to 3 s each on 4 vCPUs (AMD EPYC), summing to 40 s.", "Its runs, timed or not, include those on the perfect crystal, and any on an element, but not those behind its hull of competing phases."]}}